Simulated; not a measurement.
{"subject": "A step of wet etching: the Ge–H bond of Ge(GeH₃)(SiH₃)₂–H, attacked in water by OH⁻, with 3 further water molecules", "context": "The cluster is a free molecule that stands for one site of SiGe, with no lattice to hold it. The etchant is met in TMAH, KOH and ammonia baths. Clusters and etchants are crossed systematically, so this needn't be a workable etch, and one step's rate isn't a film's etch rate.", "cluster_smiles": "[SiH3][Ge:1]([SiH3])([GeH3])[H:2]", "etchant_smiles": "[OH-:3]", "numbered_atoms": "1 is the centre, 2 leaves it, and 3 or an atom like it attacks. Protons on N, O, S and halogens are free to move, so the names are of the starting forms.", "total_charge": -1, "method": {"search": "A learned potential (OrbMol-v2), with a correction for the solvent that we fitted to DFT, searched at random for the complexes, intermediates and saddles, with protons passing directly or by way of the other molecules. It kept only paths on which the named etchant breaks the named bond, though a water may bind the centre too, and which leave the cluster's other bonds whole. So an attack by another of the molecules, on another bond or on a capping group may be faster. Most of that search ran on a quicker network that we taught to copy the potential, which then refined the lowest. All structures are closed shells, so no path by way of radicals, or of the solid's own electrons and holes, was searched.", "structures_and_vibrations": "B3LYP-D4 in PySCF, in a C-PCM continuum of water with SMD's radii (but at least 2 Å for metals), then converged the lowest candidates, followed each saddle downhill to both its ends by relaxations in short steps, and gave the vibrations, by differences of its forces. Its basis is def2-SVP on H to F, and def2-TZVP on heavier atoms without the main groups' f functions, with diffuse functions on N, chalcogens and halogens. Every structure, vibration and energy here is from DFT or beyond. ", "energies": "Final energies are single points by PySCF, in the def2-TZVPD basis with density fitting, in SMD's continuum of water at 25 °C, with SMD18's radii for Br and I and at least 2 Å for each metal. Elements past Kr have def2's scalar-relativistic core potentials, and there is no other relativity, no spin–orbit coupling and no counterpoise correction. The second continuum is C-PCM, with 1.2 times the van der Waals radii (1.32 Å for H, and at least 2.4 Å for metals) and no surface tensions. The values in a vacuum are on the same structures. There most ions with two or more negative charges don't bind their last electrons, which only the basis holds in. CCSD(T) is a composite estimate of its basis limit in a vacuum, with ωB97M-V's solvation energy added: Hartree–Fock in quadruple zeta, MP2's correlation extrapolated from triple and quadruple zeta (both by PySCF), and Psi4's DLPNO-CCSD(T) less its local MP2 in triple zeta, with its normal cut-offs, but for a tight one on pairs and looser ones on triples. The bases are jun-cc-pV(n+d)Z for H, B to F and Al to Cl, cc-pwCVnZ for the d block, and aug-cc-pwCVnZ less its highest diffuse shell for the heavier p block, with core potentials from Cu on. The d block's outer cores and the heavier p block's d shells are correlated, and other cores are frozen. On 14 small reactions of ours, the local approximation was 0.014 eV (0.6% of their mean size) from canonical CCSD(T) on average, and at most 0.04 eV (3%), and bound every complex a little too weakly.", "charges_and_bond_orders": "Charges, Wiberg's bond orders (both in intrinsic atomic orbitals) and frontier levels are ωB97M-V's in SMD. Atoms are numbered by their lines in that point's own structure, and angles are in degrees.", "free_energies": "A free energy adds to each method's energy the zero-point and thermal terms of a rigid rotor and harmonic oscillator, with Grimme's free-rotor entropy for soft modes, at 1 mol/L. Each state is the lowest arrangement that was found for it, with no symmetry number or entropy of conformers, so values are for one bond. Changes of conformer and of hydrogen bonds, the moves of protons away from an intermediate's centre or within the reactants' and products' complexes, and a metal's uptake of water are all taken to be fast.", "barriers_and_rates": "The barrier is the largest rise in free energy along the path, from the separate reactants, their complex, or any intermediate that is reached before that rise's top. B3LYP-D4, with estimated thermal terms, judges which minima off the path are so reached. But where such a minimum seemed deep enough to raise the barrier, and its way in lay within about 30 kJ/mol of that top, ωB97M-V at 25 °C settles it for all methods. Every method's barrier is along the path that is lowest by ωB97M-V, which needn't be its own lowest. Rates are Eyring's, with no tunnelling or recrossing. The continuum is that of pure water at 25 °C at every temperature, which is a rough stand-in for a hot or concentrated bath, and its own entropy is counted in the energy. Bringing molecules together costs a gas's entropy here, so a barrier from the separate reactants probably grows too fast with temperature, by roughly 15 kJ/mol in 100 K, and these rates give no reliable activation energy."}, "known_errors": "These calculations missed their check against measurements, in every method. On 31 measured rates of molecules in water, ωB97M-V's barriers are 13 kJ/mol (17%) off on average, which is over a hundredfold in rate. It orders 49 of 53 clearly different pairs of molecules' rates rightly, but its differences are about as far off as the measured ones are large. Against 19 etch rates of Si, Ge and their compounds, each taken as one site's barrier, it's 27 kJ/mol (30%) off, and orders only 16 of 21 clear pairs rightly, so it doesn't predict selectivities. Its 22 activation energies are 30 kJ/mol (51%) too low on average. No molecule tested an oxidation, fluoride's attack on Si, or any bond of Si or Ge but Si–O, and nothing tested HfO₂, ZrO₂, a low-k film or any III–V compound but AlN. For bonds of Ge, ωB97M-V rightly makes SiGe slower than Si in TMAH, but with a barrier 40 kJ/mol (46%) too high. That of Ge in H₂O₂ is 57 (83%) too high, which wrongly makes it slower than Si there, though it really etches far faster. Water's own path also runs in such a bath, so a barrier above water's doesn't mean that this etchant slows the step. In our own tests, three new searches in place of the one, with an earlier and less thorough way of following them up, moved 102 barriers by 4 kJ/mol (6%) on average, 13 of them by over 10, and by at most 26. Converging and vibrating the structures again in a triple-zeta basis on every atom moved 21 smaller cases' barriers by 1.2 kJ/mol (1.4%) on average, and by at most 4. The forces leave out the grid's response. Adding it, on a finer grid, moved 34 structures' free energies by 0.3 kJ/mol on average (0.4% of a typical barrier), and by at most 3.", "separate_reactants": {"about": "The zero of every level is the cluster alone at 1 mol/L, and the etchant together with its waters at 1 mol/L, each in the continuum.", "cluster": {"centre": "Ge2", "centre's_charge": -0.08, "centre's_neighbours": [{"atoms": "Ge2–H8", "group": "H, which leaves", "length_ang": 1.547, "bond_order": 0.96, "charge": -0.06}, {"atoms": "Ge2–Si1", "group": "SiH₃", "length_ang": 2.39, "bond_order": 0.99, "charge": 0.45, "angle_from_the_leaving_atom": 109}, {"atoms": "Ge2–Si3", "group": "SiH₃", "length_ang": 2.39, "bond_order": 0.99, "charge": 0.45, "angle_from_the_leaving_atom": 109}, {"atoms": "Ge2–Ge4", "group": "GeH₃", "length_ang": 2.44, "bond_order": 0.99, "charge": 0.29, "angle_from_the_leaving_atom": 109}], "highest_filled_eV": -9.432, "lowest_empty_eV": 1.057}, "etchant_with_its_waters": {"molecules": "OH⁻ + 3 H₂O", "highest_filled_eV": -9.85}}, "mechanism": "direct: no adduct of the new group was found to lie on the path", "lowest_path_found": [{"point": "the reactants' complex", "molecules": "Ge₂Si₂H₁₀ + OH⁻ + 3 H₂O", "free_energy_at_25_C_kJ_per_mol": {"ωB97M-V": 32.3, "PBE0-D3(BJ)": 32.1, "r²SCAN-D4": 32.2, "LC-ωPBE-D3(BJ)": 33.1, "ωB97M-V in C-PCM": 44.7}, "energy_without_thermal_terms_by_ωB97M-V_kJ_per_mol": -23.8, "centre": "Ge2", "centre's_charge": -0.08, "centre's_neighbours": [{"atoms": "Ge2–H5", "group": "H, which leaves", "length_ang": 1.545, "bond_order": 0.96, "charge": -0.06}, {"atoms": "Ge2–Si1", "group": "SiH₃", "length_ang": 2.389, "bond_order": 0.99, "charge": 0.44, "angle_from_the_leaving_atom": 110}, {"atoms": "Ge2–Si3", "group": "SiH₃", "length_ang": 2.392, "bond_order": 0.99, "charge": 0.44, "angle_from_the_leaving_atom": 108}, {"atoms": "Ge2–Ge4", "group": "GeH₃", "length_ang": 2.44, "bond_order": 0.99, "charge": 0.28, "angle_from_the_leaving_atom": 109}]}, {"point": "saddle 1", "what": "Between the two ends of its descents, Ge2–O9 forms, Ge2–H5 breaks and H22 moves from O8 to H5.", "unstable_mode_per_cm": "702i", "that_mode_mostly_changes": ["O8–H22", "H5–H22"], "free_energy_at_25_C_kJ_per_mol": {"ωB97M-V": 133.9, "PBE0-D3(BJ)": 129.1, "r²SCAN-D4": 121.1, "LC-ωPBE-D3(BJ)": 137.6, "ωB97M-V in C-PCM": 142.1}, "energy_without_thermal_terms_by_ωB97M-V_kJ_per_mol": 84.8, "centre": "Ge2", "centre's_charge": 0.3, "centre's_neighbours": [{"atoms": "Ge2–H5", "group": "H₂, which leaves", "length_ang": 2.261, "bond_order": 0.14, "charge": -0.29}, {"atoms": "Ge2–Si1", "group": "SiH₃", "length_ang": 2.39, "bond_order": 0.97, "charge": 0.44, "angle_from_the_leaving_atom": 73}, {"atoms": "Ge2–Si3", "group": "SiH₃", "length_ang": 2.385, "bond_order": 0.98, "charge": 0.44, "angle_from_the_leaving_atom": 76}, {"atoms": "Ge2–Ge4", "group": "GeH₃", "length_ang": 2.443, "bond_order": 0.96, "charge": 0.26, "angle_from_the_leaving_atom": 85}, {"atoms": "Ge2–O9", "group": "OH", "length_ang": 1.918, "bond_order": 0.59, "charge": -0.87, "hydrogen_bonds_accepted": 1, "angle_from_the_leaving_atom": 174}], "other_changing_bonds": [{"atoms": "H5–H22", "length_ang": 0.959, "bond_order": 0.56}, {"atoms": "O8–H22", "length_ang": 1.322, "bond_order": 0.34}]}, {"point": "the products' complex", "molecules": "Ge₂Si₂H₉O⁻ + H₂ + 3 H₂O", "free_energy_at_25_C_kJ_per_mol": {"ωB97M-V": 28.1, "PBE0-D3(BJ)": 31.3, "r²SCAN-D4": 18.9, "LC-ωPBE-D3(BJ)": 31.6, "ωB97M-V in C-PCM": 27.3}, "energy_without_thermal_terms_by_ωB97M-V_kJ_per_mol": -4.4, "centre": "Ge2", "centre's_charge": 0.39, "centre's_neighbours": [{"atoms": "Ge2–H5", "group": "H₂, which leaves", "length_ang": 3.536, "bond_order": 0, "charge": -0.01}, {"atoms": "Ge2–Si1", "group": "SiH₃", "length_ang": 2.409, "bond_order": 0.95, "charge": 0.38}, {"atoms": "Ge2–Si3", "group": "SiH₃", "length_ang": 2.407, "bond_order": 0.95, "charge": 0.38}, {"atoms": "Ge2–Ge4", "group": "GeH₃", "length_ang": 2.457, "bond_order": 0.94, "charge": 0.21}, {"atoms": "Ge2–O7", "group": "O", "length_ang": 1.787, "bond_order": 0.87, "charge": -0.95, "hydrogen_bonds_accepted": 3}]}], "barrier": {"at_25_C_kJ_per_mol": {"ωB97M-V": 133.9, "PBE0-D3(BJ)": 129.1, "r²SCAN-D4": 121.1, "LC-ωPBE-D3(BJ)": 137.6, "ωB97M-V in C-PCM": 142.1}, "range_over_the_methods_kJ_per_mol": 21.0, "that_range_as_percent_of_ωB97M-V's_barrier": 16, "by_ωB97M-V_it_runs": "from the separate reactants to saddle 1", "its_parts_by_ωB97M-V_kJ_per_mol": {"energy_in_a_vacuum": 53.0, "the_continuum": 31.9, "zero_point_energy": -4.5, "thermal_enthalpy": 1.1, "minus_T_times_entropy": 52.6}, "the_same_rise_by_the_structures'_B3LYP-D4_kJ_per_mol": 134.9}, "rates": [{"celsius": 25, "barrier_by_ωB97M-V_kJ_per_mol": 133.9, "log10_of_the_rate_per_second_with_1_mol_per_L_of_etchant": {"ωB97M-V": -10.7, "PBE0-D3(BJ)": -9.8, "r²SCAN-D4": -8.4, "LC-ωPBE-D3(BJ)": -11.3, "ωB97M-V in C-PCM": -12.1}, "log10_of_the_dilute_rate_constant_from_the_separate_reactants_by_ωB97M-V_L_per_mol_s": -10.7}, {"celsius": 80, "barrier_by_ωB97M-V_kJ_per_mol": 143.5, "log10_of_the_rate_per_second_with_1_mol_per_L_of_etchant": {"ωB97M-V": -8.4, "PBE0-D3(BJ)": -7.6, "r²SCAN-D4": -6.5, "LC-ωPBE-D3(BJ)": -8.9, "ωB97M-V in C-PCM": -9.6}}], "net_reaction": {"about": "That bond's reaction with the neutral reagent, between separate molecules in the continuum with no explicit water, each at 1 mol/L but for water, which is pure. Against eight measured equilibria, ωB97M-V's net reactions are 28 kJ/mol (109%) too favourable for the four in which HF replaces a borate's OH, and 6 (47%) off on average for the rest.", "smiles": "O + [SiH3][GeH]([SiH3])[GeH3] >> [H][H] + [OH][Ge]([SiH3])([SiH3])[GeH3]", "free_energy_at_25_C_kJ_per_mol": {"ωB97M-V": 13.6, "PBE0-D3(BJ)": 18.9, "r²SCAN-D4": 8.5, "LC-ωPBE-D3(BJ)": 18.3, "CCSD(T)": 17.6, "ωB97M-V in C-PCM": 10.7}, "energy_without_thermal_terms_by_ωB97M-V_kJ_per_mol": 28.0}, "other_saddles_or_held_points": {"about": "These are the structures' own B3LYP-D4 energies, with no thermal terms, above the reactants' complex. None is on the paths above.", "list": [{"between": ["the reactants' complex", "a side reaction's product"], "is_a_saddle": true, "energy_kJ_per_mol": 59.1, "changing_bonds_ang": ["Ge–Ge 2.67", "Ge–O 2.16", "O–H 1.53", "O–H 1.03"]}, {"between": ["the products' complex", "an intermediate with the bond broken and a new group on the centre"], "is_a_saddle": true, "energy_kJ_per_mol": 92.6, "changing_bonds_ang": ["H–H 1.07", "O–H 1.18"]}, {"between": ["the products' complex", "an adduct"], "is_a_saddle": true, "energy_kJ_per_mol": 107.3, "changing_bonds_ang": ["Ge–H 2.40", "H–H 0.97", "O–H 1.32"]}, {"between": ["an intermediate with the bond broken and a new group on the centre", "an adduct"], "is_a_saddle": true, "energy_kJ_per_mol": 108.2, "changing_bonds_ang": ["Ge–H 2.22"]}, {"between": ["the reactants' complex", "an intermediate with the bond broken and a new group on the centre"], "is_a_saddle": true, "energy_kJ_per_mol": 113.0, "changing_bonds_ang": ["Ge–H 2.21"]}]}, "starts_in_the_search": 8365, "series": ["Ge–H, with SiH₃ or GeH₃ on the centre, in which what changes is the number of GeH₃ groups on the centre", "Ge(GeH₃)(SiH₃)₂–H with each etchant"], "structures_ang": {"the separate cluster": ["Si 0.939 -1.906 0.818", "Ge -0.486 -0.023 0.448", "Si 0.721 2.012 0.784", "Ge -1.411 -0.095 -1.809", "H 0.193 -3.178 0.631", "H 1.500 -1.887 2.195", "H 2.068 -1.877 -0.148", "H -1.654 -0.079 1.461", "H 1.845 2.096 -0.185", "H -0.163 3.190 0.580", "H 1.283 2.078 2.159", "H -2.207 -1.397 -2.033", "H -0.274 -0.036 -2.849", "H -2.354 1.102 -2.052"], "the reactants' complex": ["Si -1.235 1.991 -0.116", "Ge -1.138 -0.322 -0.708", "Si -2.974 -0.829 -2.155", "Ge -1.273 -1.755 1.262", "H 0.172 -0.630 -1.465", "O 1.550 0.845 2.810", "O 2.626 -1.817 0.256", "O 2.847 0.775 0.538", "O 2.101 1.770 -1.756", "H -1.221 2.842 -1.335", "H -0.112 2.395 0.764", "H -2.512 2.240 0.606", "H -2.933 0.006 -3.386", "H -4.259 -0.563 -1.455", "H -2.951 -2.260 -2.560", "H 0.013 -1.676 2.114", "H -2.464 -1.332 2.147", "H -1.476 -3.227 0.846", "H 1.873 -2.053 0.817", "H 0.929 0.105 2.747", "H 2.721 -0.810 0.368", "H 2.058 0.827 1.929", "H 3.779 0.980 0.697", "H 2.397 1.385 -0.861", "H 1.482 1.113 -2.108"], "saddle 1": ["Si 2.482 -1.401 1.350", "Ge 0.955 -0.508 -0.257", "Si 1.113 1.840 -0.641", "Ge -1.297 -1.453 -0.189", "H 0.415 0.423 1.732", "O -0.334 -0.301 -3.722", "O -3.182 1.927 0.585", "O -1.400 1.566 2.506", "O 1.566 -1.158 -1.955", "H 1.750 -2.126 2.420", "H 3.277 -0.309 1.969", "H 3.431 -2.358 0.714", "H 2.060 2.450 0.328", "H -0.215 2.483 -0.480", "H 1.606 2.131 -2.016", "H -1.857 -1.584 1.240", "H -1.274 -2.856 -0.838", "H -2.271 -0.581 -1.017", "H -1.134 -0.262 -3.176", "H -2.506 1.759 1.315", "H -3.038 1.211 -0.052", "H -0.350 0.899 2.057", "H -1.747 0.981 3.197", "H 0.364 -0.642 -3.105", "H 1.585 -2.128 -1.964"], "the products' complex": ["Si -2.053 -0.989 -1.839", "Ge -0.086 -0.168 -0.716", "Si 1.749 -1.673 -1.122", "Ge 0.455 2.056 -1.610", "H 2.515 1.142 1.290", "O 1.085 -1.595 2.519", "O -0.403 -0.049 1.038", "O -0.340 2.387 1.980", "O -2.811 -0.739 1.766", "H -2.421 -2.353 -1.370", "H -1.816 -1.060 -3.308", "H -3.217 -0.092 -1.606", "H 3.003 -1.199 -0.479", "H 1.997 -1.784 -2.586", "H 1.450 -3.037 -0.606", "H -0.764 3.003 -1.534", "H 1.609 2.717 -0.824", "H 0.885 1.971 -3.093", "H 0.502 -1.005 1.934", "H 3.145 1.220 1.709", "H 0.432 2.807 1.574", "H -0.345 1.446 1.601", "H 0.716 -2.483 2.418", "H -3.402 -0.066 1.398", "H -1.882 -0.458 1.468"]}, "run_times": ["search by a learned potential (OrbMol-v2) plus a model of solvation (25 atoms): 502 s on 32 vCPUs (AMD EPYC).", "convergence of saddles, with the descents to their ends, by B3LYP-D4 in C-PCM water, in PySCF, 6 runs (25 atoms): 457 to 1,043 s each on 8 vCPUs (AMD EPYC, Intel Xeon).", "relaxation of the lowest candidates by B3LYP-D4 in C-PCM water, in PySCF, 3 runs (15 to 25 atoms): 137 to 755 s each on 8 vCPUs (AMD EPYC, Intel Xeon).", "vibrations by B3LYP-D4 in C-PCM water, in PySCF, 5 runs (14 to 25 atoms): 140 to 833 s each on 16 vCPUs (AMD EPYC, Intel Xeon).", "def2-TZVPD single points in PySCF, in four functionals in SMD water, and in ωB97M-V also in C-PCM and a vacuum, 9 runs (2 to 25 atoms): 5 to 869 s each on 4 vCPUs (AMD EPYC, Intel Xeon).", "search by a learned potential (OrbMol-v2) plus a model of solvation, 3 runs (11 to 15 atoms): 28 to 298 s each on 16 vCPUs (AMD EPYC).", "relaxation of the lowest candidates by B3LYP-D4 in C-PCM water, in PySCF, 4 runs (2 to 14 atoms): 12 to 108 s each on 4 vCPUs (AMD EPYC).", "vibrations by B3LYP-D4 in C-PCM water, in PySCF, 3 runs (2 to 11 atoms): 4 to 101 s each on 4 vCPUs (AMD EPYC).", "search by a learned potential (OrbMol-v2) plus a model of solvation, 2 runs (2 to 3 atoms): 10 to 13 s each on 4 vCPUs (AMD EPYC)."]}